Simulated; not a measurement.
{"formula": "NiGeSe3", "space_group": "C2/m", "property": "lattice thermal conductivity", "of": {"temperature_K": 600}, "method": {"name": "the phonons' Boltzmann equation with three-phonon, four-phonon and isotope scattering, and wave-like tunnelling between branches, on forces from r²SCAN+rVV10", "program": "The DFT code, phono3py 4.13 and FourPhonon 1.3, with our own scripts for the force constants", "known_error": "In our test of r²SCAN+rVV10 near 300 K on 14 crystals of layers or chains, and none of molecules, it was typically a factor of 1.4 from the measured value, and mostly too high."}, "notes": ["The crystal is taken as perfectly ordered, and any mixing of its elements on one kind of site, as in a solid solution, would usually lower the conductivity, and greatly if their masses differ widely.", "The conductivity is a mean over directions, for the perfect lattice as it is at 0 K, whether or not that survives to this temperature.", "The force constants were fitted to the forces in 142 randomly displaced supercells, with Born charges found by perturbation theory with r²SCAN.", "Across weak bonds the value is the least sure: in three layered crystals, other random supercells moved it by 11 to 24%, and the ratio of the best direction to the worst by up to 37%.", "The strongest bonds set the cubic forces' share, which says little of a loosely held atom.", "The carriers' medians are weighted by the heat that each mode carries, and that of the free path needn't be the product of the other two. These medians follow whichever modes still carry the heat, so more scattering can raise them.", "The carriers' speed along a direction is only its part that way, and the figures that name no direction are of the mean.", "Branches are counted from the lowest at each wavevector.", "The phonons' mesh has 1,190 wavevectors, and a listed mode's share of the heat is that of all its equivalent wavevectors together. The modes nearest Γ also stand for the longer waves that the mesh misses, so their shares, and those of the lowest frequencies, depend on the mesh. The four-phonon rates are sampled at random, so the lifetime and share of a mode that is scattered mostly that way can be far off.", "Tunnelling between branches is in the conductivity, and is left out of the shares of the heat and of the medians.", "An element's sites are numbered in the order in which the structure lists them.", "Wavevectors q are in the reciprocal axes of the conventional cell."], "caution": "The crystal's structure or ground state is in some doubt; see the notes after the results.", "structure": {"cell": {"a": 14.774, "b": 3.513, "c": 9.271, "beta": 104.78}, "sites": [["Ni", "4i", 0.1194, 0, 0.4676], ["Ge", "4i", 0.4133, 0, 0.2017], ["Se", "4i", 0.1303, 0, 0.9699], ["Se", "4i", 0.3159, 0, 0.3728], ["Se", "4i", 0.4204, 0, 0.7003]], "relaxed_in": "r²SCAN+rVV10", "starting_structure": "a calculated one from the Alexandria database"}, "values": {"conductivity_W_per_m_K": 3.4, "conductivity_by_axis_W_per_m_K": {"a": 0.51, "b": 9.1, "c": 0.5}, "principal_conductivities_W_per_m_K": [0.5, 0.53, 9.1], "isotopically_pure_conductivity_W_per_m_K": 3.4, "conductivity_in_100_nm_grains_W_per_m_K": 2.8, "conductivity_by_axis_within_one_100_nm_grain_W_per_m_K": {"a": 0.39, "b": 7.6, "c": 0.41}, "frequency_below_which_heat_is_carried_in_100_nm_grains_cm-1": {"50%": 66, "90%": 124}, "percent_of_heat_by_the_lowest_three_branches_in_100_nm_grains": 34, "lattice_thermal_diffusivity_mm2_per_s": 1.9, "isochoric_heat_capacity_MJ_per_m3_K": 1.75, "heat_carriers": {"median_free_path_nm": 16, "median_speed_km_per_s": 2.4, "median_lifetime_ps": 5.7, "percent_of_heat_capacity_that_carries_half_the_heat": 3.4}, "heat_carriers_along_the_best_direction": {"median_speed_km_per_s": 2.5, "median_lifetime_ps": 5.2, "percent_of_heat_capacity_that_carries_half_the_heat": 3.1}, "heat_carriers_along_the_worst_direction": {"median_speed_km_per_s": 0.87, "median_lifetime_ps": 12, "percent_of_heat_capacity_that_carries_half_the_heat": 0.41}, "frequency_below_which_heat_is_carried_cm-1": {"50%": 62, "90%": 119}, "percent_of_heat_by_frequency_cm-1": {"0 to 20": 8, "20 to 40": 19, "40 to 60": 17, "60 to 80": 18, "80 to 100": 17, "100 to 120": 12, "120 to 140": 4, "over 140": 5}, "percent_of_heat_by_branch": {"1": 10, "2": 11, "3": 17, "4": 4, "5": 4, "6": 14, "7 to 30": 40}, "modes_that_carry_the_most_heat": [{"branch": 3, "at": "q = (1/5, 1/17, −1/7)", "equivalent_wavevectors": 4, "frequency_cm-1": 32, "speed_km_per_s": 4.8, "lifetime_ps": 10, "percent_of_heat": 0.8}, {"branch": 3, "at": "q = (1/5, 1/17, 0)", "equivalent_wavevectors": 4, "frequency_cm-1": 31, "speed_km_per_s": 4.9, "lifetime_ps": 9.3, "percent_of_heat": 0.8}, {"branch": 3, "at": "q = (2/5, 1/17, −1/7)", "equivalent_wavevectors": 4, "frequency_cm-1": 34, "speed_km_per_s": 4.5, "lifetime_ps": 13, "percent_of_heat": 0.7}, {"branch": 3, "at": "q = (0, 1/17, 1/7)", "equivalent_wavevectors": 4, "frequency_cm-1": 32, "speed_km_per_s": 4.8, "lifetime_ps": 8.3, "percent_of_heat": 0.7}, {"branch": 2, "at": "q = (0, 1/17, 0)", "equivalent_wavevectors": 2, "frequency_cm-1": 12, "speed_km_per_s": 2.4, "lifetime_ps": 47, "percent_of_heat": 0.6}, {"branch": 3, "at": "q = (2/5, 1/17, 0)", "equivalent_wavevectors": 4, "frequency_cm-1": 34, "speed_km_per_s": 4.2, "lifetime_ps": 12, "percent_of_heat": 0.6}, {"branch": 3, "at": "q = (1/5, 1/17, 1/7)", "equivalent_wavevectors": 4, "frequency_cm-1": 34, "speed_km_per_s": 4.4, "lifetime_ps": 9.8, "percent_of_heat": 0.5}, {"branch": 6, "at": "q = (1/5, 2/17, 0)", "equivalent_wavevectors": 4, "frequency_cm-1": 60, "speed_km_per_s": 4.0, "lifetime_ps": 12, "percent_of_heat": 0.5}], "heat_capacity_weighted_anharmonic_linewidth_percent_of_frequency": 2.5, "that_linewidth_without_four_phonon_scattering_percent": 1.3, "cubic_forces_at_classical_thermal_displacements_percent_of_harmonic": 25, "four_phonon_percent_of_heat_carrying_phonons_scattering": 23, "tunnelling_percent_of_conductivity": 3}, "ground_state": {"method": "r²SCAN+rVV10", "program": "dft", "energy_above_hull_meV_per_atom": 49, "magnetic_order": "none"}, "notes_on_the_results": {"notes": ["The direction of the lowest principal value lies 26° from c.", "The conductivity would be 51% higher without four-phonon scattering, and 15% lower in the relaxation-time approximation. The rise without four-phonon scattering is more than those collisions' share suggests, partly since it rests on modes with little other scattering, which are sampled coarsely.", "Our own correction for the longest sound waves, which phono3py's mesh samples poorly, gives 4% of the conductivity.", "The grains' walls are taken to scatter every phonon. The conductivity in grains includes 0.11 W/(m K) of tunnelling, which was calculated again with the walls' scattering added to the modes' widths. The values by axis within one grain include tunnelling.", "Tunnelling isn't calculated again for the mean values without four-phonon scattering and with one isotope of each element, but is held at 0.11 W/(m K).", "By the fitted force constants, the lowest optical mode at Γ is 37 cm⁻¹, with 78% of its kinetic energy on Se (48% on Se3 and 25% on Se2) and 15% on Ni; and the lowest mode of the waves that double the cell, at the zone-boundary point q = (1, 0, 0), is 15 cm⁻¹, moving the atoms mostly along c, with 64% of its kinetic energy on Se (23% on Se1 and 22% on Se3), 19% on Ge and 17% on Ni. Under 40 cm⁻¹ the fit can be off by tens of cm⁻¹, and can hide a weak instability. A mode can be low because its atoms are heavy, so these shares needn't show which atom is held most loosely.", "A separate calculation of its harmonic spectrum, by frozen waves, found no imaginary mode at its own wavevectors.", "The remaining notes are on the crystal's structure and ground state.", "The crystal's relaxation moved far from the starting structure.", "At its size, the gap in r²SCAN+rVV10 is typically 20 to 40% too narrow, by our tests, and can be under half the real one."]}, "run_times": {"this_property": ["Drawing of randomly displaced supercells: 2 s on 4 vCPUs (AMD EPYC).", "r²SCAN+rVV10 single point, 128 runs: from 7 s (30 atoms, 10 k-points) to 34 s (50 atoms, 18 k-points) on 16 vCPUs (AMD EPYC), summing to 37 min.", "r²SCAN+rVV10 single point, 18 runs (30 atoms, 2×2×2 k-mesh): 23 to 32 s each on 4 vCPUs (AMD EPYC), summing to 8.1 min.", "r²SCAN DFPT permittivity and Born charges with their ground state (10 atoms, 120 k-points, further k-points of its own for the field's response): 87 s on 16 vCPUs (AMD EPYC).", "phono3py and FourPhonon, phonon Boltzmann transport with three-phonon scattering and randomly sampled four-phonon processes, after a fit of force constants to given forces (10 atoms, 1,190 three-phonon q-points): 8.9 min on 16 vCPUs (AMD EPYC).", "Together these used 13 vCPU-hours."]}}